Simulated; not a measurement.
{"formula": "K3HoV2O8", "space_group": "P-3m1", "property": "surface energy and band edges", "of": {"face": "(0 1 -1 2)", "termination": "O, with KO at 0.99 Å beneath it as cut"}, "method": {"name": "r²SCAN on a slab, with HSE06 for the band edges that are marked so", "program": "our DFT code", "known_error": "In our tests on ten faces, ionisation energies were on average 0.4 eV off in HSE06 and 0.8 in r²SCAN, and up to 1.1 and 1.7 too low (MgO), and seven faces' affinities 0.3 and 0.4 eV off on average, and up to 0.9 and 1.2; the surface energy is untested."}, "notes": ["The band edges are the crystal's own, and leave out the face's states in the gap.", "The cut isn't flat, but goes round some atoms.", "The cut breaks 26.7 K–O (2.55 to 3.41 Å) and 2.7 Ho–O (2.23 Å) bonds per nm², for the two new faces together.", "The band edges leave out the 4f levels of Ho, which may really lie in the gap and set the ionisation energy or the affinity.", "The slab is bare and stoichiometric. A learned potential (PET-OMat) chose its cut and starting positions, from which r²SCAN relaxed it, with its middle held. A reconstruction may have been missed.", "The remaining notes are on the crystal's structure and ground state.", "Ho is calculated as trivalent, with its 4f electrons held in the core, so their moment and levels are left out. Its PAW file is pslibrary's, regenerated with an added f projector that was set by agreement with VASP.", "The gap in r²SCAN is usually too narrow, but the 4f levels that are left out, above all Pr's and Tb's, can really lie inside a wide gap, and make the real one narrower still."], "structure": {"cell": {"a": 5.902, "c": 7.51}, "sites": [["K", "1a", 0, 0, 0], ["K", "2d", "1/3", "2/3", 0.3182], ["Ho", "1b", 0, 0, 0.5], ["V", "2d", "1/3", "2/3", 0.7599], ["O", "2d", "1/3", "2/3", 0.9789], ["O", "6i", 0.1746, 0.8254, 0.6779]], "relaxed_in": "r²SCAN", "starting_structure": "a calculated one from the Open Quantum Materials Database", "slab": {"atoms": 84, "thickness_A": 18.2, "surface_cell": {"a": 5.9, "b": 12.69, "gamma": 90.0}}}, "values": {"surface_energy_J_per_m2": 0.52, "ionisation_energy_eV": 6.8, "electron_affinity_eV": 3.0, "ionisation_energy_hse06_eV": 7.53, "electron_affinity_hse06_eV": 2.55, "gap_at_face_eV": 3.33, "filled_surface_states_above_valence_top_eV": 0.47, "tensile_surface_stress_averaged_over_directions_N_per_m": 0.4, "outer_atoms_move_out_from_slab_middle_A": {"O": -0.04}}, "ground_state": {"method": "r²SCAN", "program": "our DFT code", "energy_above_hull_meV_per_atom": 0, "magnetic_order_without_4f_moments": "none"}, "run_times": {"this_property": ["The learned potential PET-OMat, first guess at the structure, which DFT may not use (14 atoms): 12 s on 4 vCPUs (AMD EPYC).", "The learned potential PET-OMat, screening and relaxations of candidate slabs, 3 runs (at most 128 atoms): from 2.5 min (1 face) to 13 min (12 faces) on 16 vCPUs (AMD EPYC), summing to 20 min.", "Our DFT code, r²SCAN relaxation in a fixed cell, 6 runs (cell with vacuum): from 28 s (56 atoms, 6 k-points, 6 steps) to 4.0 min (140 atoms, 4 k-points, 18 steps) on 16 vCPUs (AMD EPYC), summing to 8.0 min.", "Our DFT code, r²SCAN single point, 7 runs (cell with vacuum): from 15 s (56 atoms, 6 k-points) to 2.3 min (140 atoms, 6 k-points) on 16 vCPUs, summing to 5.3 min.", "Our DFT code, r²SCAN single point, 4 runs: from 10 s (14 atoms, 64 k-points) to 49 s (56 atoms, 3 k-points, cell with vacuum) on 4 vCPUs (AMD EPYC), summing to 1.8 min.", "Our DFT code, r²SCAN single point with band energies, 3 runs (cell with vacuum): from 73 s (84 atoms, 8 k-points, bands at 18 k-points) to 2.9 min (140 atoms, 6 k-points, bands at 14 k-points) on 16 vCPUs (AMD EPYC), summing to 5.5 min.", "Our DFT code, r²SCAN single point with band energies (14 atoms, 36 k-points, bands at 1 k-point): 7 s on 4 vCPUs (AMD EPYC).", "Our DFT code, HSE06 single point with band energies (14 atoms, 36 k-points, bands at 2 k-points): 49 s on 16 vCPUs (AMD EPYC).", "Our DFT code, HSE06 single point, 2 runs (56 atoms, cell with vacuum): 29 min (3 k-points) and 33 min (6 k-points) on 16 vCPUs (AMD EPYC).", "Together these used 27 vCPU-hours.", "These runs were for 3 cuts of its faces together."]}}